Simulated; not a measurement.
{"formula": "Ca5Sn2As6", "space_group": "Pbam", "property": "self-trapping of a carrier as a small polaron", "of": {"carrier": "electron"}, "method": {"name": "r²SCAN+rVV10 supercell at one k-point, searched from several distortions in PBEsol, with the carrier's self-interaction avoided by taking its energy from an orbital of the distorted, neutral cell and its forces from a run with a twentieth of it", "program": "VASP 6.6.1, with our DFT code for the permittivities", "known_error": "In 34 cases in oxides and halides, of which only three were free holes, it agreed with measurement on whether a carrier traps itself."}, "notes": ["A starting distortion around a single atom was calculated for Ca and Sn, and for no other element.", "Only a few of the crystal's bonds and sites were distorted, so a trap elsewhere isn't ruled out.", "The values leave out spin–orbit coupling."], "caution": "The crystal's structure or ground state is in some doubt; see the notes after the results.", "values": {"trapping_energy_eV": 0.0}, "structure": {"cell": {"a": 11.806, "b": 13.577, "c": 4.124}, "sites": [["Ca", "2a", 0, 0, 0], ["Ca", "4g", 0.1234, 0.2396, 0], ["Ca", "4g", 0.128, 0.5656, 0], ["Sn", "4h", 0.2141, 0.8927, 0.5], ["As", "4g", 0.1259, 0.7982, 0], ["As", "4h", 0.0674, 0.3877, 0.5], ["As", "4h", 0.1693, 0.0808, 0.5]], "relaxed_in": "r²SCAN+rVV10", "starting_structure": "a calculated one from the Materials Project"}, "ground_state": {"method": "r²SCAN+rVV10", "program": "our DFT code", "energy_above_hull_meV_per_atom": 0, "magnetic_order": "none"}, "notes_on_the_results": {"notes": ["The supercell has 78 atoms, and its images lie 11.8 Å apart. In that cell, at one mean-value k-point, away from Γ, VASP relaxed five starting distortions with PBEsol, in which none bound the electron, and then the likeliest of them with r²SCAN+rVV10. In r²SCAN+rVV10, at that k-point, the undistorted cell's lowest empty orbital is 42% on As, 35% on Sn and 23% on Ca, counting only what lies within spheres about the atoms, which would miss much of it if it is s-like.", "No self-trapped electron was found. From the likeliest starting structure it spread too far to count as localised in both functionals, even when the forces that it exerts on the atoms were artificially increased. So the trapping energy is given as 0. A large polaron, wider than the cell, isn't ruled out.", "The remaining notes are on the crystal's structure and ground state.", "At its size, the gap in r²SCAN+rVV10 is typically 20 to 40% too narrow, by our tests, and can be under half the real one."]}, "run_times": {"this_property": ["Our DFT code, r²SCAN single point (26 atoms, 20 k-points): 49 s on 4 vCPUs (AMD EPYC).", "Our DFT code, r²SCAN single point (26 atoms, 72 k-points): 22 s on 16 vCPUs (AMD EPYC).", "Our DFT code, r²SCAN single point with band energies, 2 runs (26 atoms, 40 k-points): 20 s (bands at 21 k-points) and 45 s (bands at 75 k-points) on 16 vCPUs (AMD EPYC).", "Our DFT code, r²SCAN DFPT Γ-point phonons, permittivity and Born charges with their ground state (26 atoms, 72 k-points, further k-points of its own for the field's response): 9.7 min on 16 vCPUs (AMD EPYC)."]}}